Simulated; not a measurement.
{"formula": "GdFeO3", "space_group": "Pnma", "property": "how the gap and the moments change with volume and pressure", "method": {"name": "a calculation under pressure, starting from the crystal as relaxed in r²SCAN", "program": "our DFT code", "run_in": "r²SCAN", "as_run": ["Our DFT code calculated the response to pressure, in r²SCAN."], "in_general": "The crystal is held at 2% less and more volume, or 1% if its gap is narrow, with its shape and atoms relaxed, in the ground state's own method and magnetic order. The gap is that method's own, and not a hybrid's. No slope counts where the two sides differ widely, as when another band edge or spin state takes over. Our DFT code or VASP gives each cell's forces, stress, moments and levels. Our DFT code relaxes the atoms, and our own scripts do so for VASP, whose stress they correct for its cutoff. They also choose the cells and take differences."}, "notes": ["These calculations were built for searches that have targets. A number that is said to meet or count for no target, or not to be judged, is one that we don't rely on."], "caution": "Some of these results are doubtful; see the notes after them.", "structure": {"cell": {"a": 5.617, "b": 7.657, "c": 5.332}, "sites": [["Gd", "4c", 0.0651, 0.25, 0.4831], ["Fe", "4a", 0, 0, 0], ["O", "4c", 0.4665, 0.25, 0.6027], ["O", "8d", 0.1984, 0.5533, 0.6967]], "relaxed_in": "r²SCAN", "starting_structure": "a measured one from the Crystallography Open Database"}, "values": {"gap's_slope_with_the_logarithm_of_the_volume_in_eV": null, "gap's_slope_with_pressure_in_meV_per_GPa": null, "least_direct_gap's_slope_with_the_logarithm_of_the_volume_in_eV": null, "growth_of_the_moments_for_1%_more_volume_in_%": 0.08, "bulk_modulus_under_hydrostatic_pressure_in_GPa": 191}, "notes_on_the_results": {"notes": ["Our DFT code calculated the response to pressure, in r²SCAN.", "Under pressure: with 2% less and more volume (steps of 0.02 in ln V), and the shape and atoms relaxed, in the same magnetic order, the pressure changes by +3.98 and −3.64 GPa, which is a bulk modulus of 191 GPa. Each 1% of volume changes a by 0.31%, b by 0.37% and c by 0.32%.", "The r²SCAN gap changes by −38 meV when squeezed and by +28 meV when stretched. Those make no single slope. The squeezed side alone gives a dE/d ln V of 1.88 eV and the stretched side 1.40, and neither counts for a target.", "The least direct gap changes by −38 meV when squeezed and by +28 meV when stretched. Those make no single slope. The squeezed side alone gives a dE/d ln V of 1.88 eV and the stretched side 1.40, and neither counts for a target.", "The integral of the spin density's size, which is 2.26 μB per atom, changes by −0.16% when squeezed and by +0.15% when stretched, so d ln m/d ln V is 0.08."]}, "run_times": {"this_calculation": ["Our DFT code, r²SCAN relaxation in a fixed cell, 6 runs (20 atoms, 180 k-points, spin-polarised): from 2.2 min (2 steps) to 4.1 min (6 steps) on 16 vCPUs (AMD EPYC), summing to 19 min.", "Our DFT code, r²SCAN single point with band energies, 3 runs (20 atoms, 180 k-points, spin-polarised): from 72 s to 96 s (both of those: bands at 76 k-points) on 16 vCPUs (AMD EPYC), summing to 4.1 min.", "Together these used 6.3 vCPU-hours."]}}